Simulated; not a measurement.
{"series": "Ag adatoms at steps of Zr", "what_changes": "the step", "about": "These values are gathered from the members' own records, and the series may have further members that aren't given here. A pair of members is compared in the methods that have both. The methods disagree on it if two put it in opposite orders, each by more than any stated margin, and it's otherwise too close to tell if one is within that margin. Signs are counted likewise. A percentage is null where the mean size is within the margin. Agreement between methods doesn't show that they're right.", "quantities": [{"quantity": "barrier for hopping along the step's foot, in eV", "methods_and_checks": ["Plane-wave PAW in the DFT code. Sites and paths were searched on a learned potential that was corrected to each member's first method, and were converged in every semilocal one, while any hybrid's values are single points. The steps lie only four to six rows apart, and wider terraces weren't tried. That, the slab's thinness and its k-mesh can each move a small value by a large part of itself. A barrier for hopping is the highest saddle on the lowest route that was found from the adatom's lowest site to a copy of it, less that site's energy. Against 5 measured barriers along steps, r²SCAN+rVV10's median error is 35% (0.27 eV), and against 10 measured Ehrlich–Schwoebel barriers it is 0.15 eV (120% of their mean size), with 0.68 eV the worst. PBEsol's are 39% and 136%, and RPBE's 30% and 98%. Always guessing the median measured value would err by 18% and 0.05 eV (44%), so both miss our marks. It was noticed afterwards that one measured descent probably counts from a trap at the step's brink. Counted so, r²SCAN+rVV10's median error falls to 0.10 eV (85%), which still misses. Real steps have kinks, at which descent can be easier."], "members": [{"member": "a B step (with a triangular microfacet) of Zr(0001)", "note": "Its own record lists a doubt.", "PBEsol": 0.26, "r²SCAN+rVV10": 0.318, "RPBE": 0.282}, {"member": "an A step (with a square microfacet) of Zr(0001)", "note": "Its own record lists a doubt.", "PBEsol": 0.303, "r²SCAN+rVV10": 0.289, "RPBE": 0.245}], "agreement": {"margin": 0.02, "all methods": {"on_each_member's_sign": {"agree": 2, "disagree": 0}, "on_each_pair's_order": {"agree": 0, "disagree": 1}}, "r²SCAN+rVV10 against PBEsol": {"on_each_member's_sign": {"agree": 2, "disagree": 0}, "on_each_pair's_order": {"agree": 0, "disagree": 1}, "mean_difference": 0.022, "mean_absolute_difference_as_percent_of_the_mean_size": 12.8, "mean_absolute_difference_in_changes_between_members_as_percent_of_their_mean_size": 167.4}, "RPBE against PBEsol": {"on_each_member's_sign": {"agree": 2, "disagree": 0}, "on_each_pair's_order": {"agree": 0, "disagree": 1}, "mean_difference": -0.018, "mean_absolute_difference_as_percent_of_the_mean_size": 14.2, "mean_absolute_difference_in_changes_between_members_as_percent_of_their_mean_size": 186.0}}}, {"quantity": "Ehrlich–Schwoebel barrier, by a hop, in eV", "methods_and_checks": ["Plane-wave PAW in the DFT code. Sites and paths were searched on a learned potential that was corrected to each member's first method, and were converged in every semilocal one, while any hybrid's values are single points. The steps lie only four to six rows apart, and wider terraces weren't tried. That, the slab's thinness and its k-mesh can each move a small value by a large part of itself. An Ehrlich–Schwoebel barrier is the descent's saddle less that of the terrace's hop. Against 5 measured barriers along steps, r²SCAN+rVV10's median error is 35% (0.27 eV), and against 10 measured Ehrlich–Schwoebel barriers it is 0.15 eV (120% of their mean size), with 0.68 eV the worst. PBEsol's are 39% and 136%, and RPBE's 30% and 98%. Always guessing the median measured value would err by 18% and 0.05 eV (44%), so both miss our marks. It was noticed afterwards that one measured descent probably counts from a trap at the step's brink. Counted so, r²SCAN+rVV10's median error falls to 0.10 eV (85%), which still misses. Real steps have kinks, at which descent can be easier."], "members": [{"member": "a B step (with a triangular microfacet) of Zr(0001)", "note": "Its own record lists a doubt.", "PBEsol": 0.707, "r²SCAN+rVV10": 0.605, "RPBE": 0.512}, {"member": "an A step (with a square microfacet) of Zr(0001)", "note": "Its own record lists a doubt.", "PBEsol": 0.639, "r²SCAN+rVV10": 0.589, "RPBE": 0.437}], "agreement": {"margin": 0.02, "all methods": {"on_each_member's_sign": {"agree": 2, "disagree": 0}, "on_each_pair's_order": {"agree": 0, "disagree": 0, "too_close_to_tell": 1}}, "r²SCAN+rVV10 against PBEsol": {"on_each_member's_sign": {"agree": 2, "disagree": 0}, "on_each_pair's_order": {"agree": 0, "disagree": 0, "too_close_to_tell": 1}, "mean_difference": -0.076, "mean_absolute_difference_as_percent_of_the_mean_size": 11.3, "mean_absolute_difference_in_changes_between_members_as_percent_of_their_mean_size": 76.5}, "RPBE against PBEsol": {"on_each_member's_sign": {"agree": 2, "disagree": 0}, "on_each_pair's_order": {"agree": 1, "disagree": 0}, "mean_difference": -0.198, "mean_absolute_difference_as_percent_of_the_mean_size": 29.5, "mean_absolute_difference_in_changes_between_members_as_percent_of_their_mean_size": 10.3}}}, {"quantity": "Ehrlich–Schwoebel barrier, by exchange, in eV", "methods_and_checks": ["Plane-wave PAW in the DFT code. Sites and paths were searched on a learned potential that was corrected to each member's first method, and were converged in every semilocal one, while any hybrid's values are single points. The steps lie only four to six rows apart, and wider terraces weren't tried. That, the slab's thinness and its k-mesh can each move a small value by a large part of itself. An Ehrlich–Schwoebel barrier is the descent's saddle less that of the terrace's hop. Against 5 measured barriers along steps, r²SCAN+rVV10's median error is 35% (0.27 eV), and against 10 measured Ehrlich–Schwoebel barriers it is 0.15 eV (120% of their mean size), with 0.68 eV the worst. PBEsol's are 39% and 136%, and RPBE's 30% and 98%. Always guessing the median measured value would err by 18% and 0.05 eV (44%), so both miss our marks. It was noticed afterwards that one measured descent probably counts from a trap at the step's brink. Counted so, r²SCAN+rVV10's median error falls to 0.10 eV (85%), which still misses. Real steps have kinks, at which descent can be easier."], "members": [{"member": "a B step (with a triangular microfacet) of Zr(0001)", "note": "Its own record lists a doubt.", "PBEsol": 0.406, "r²SCAN+rVV10": 0.382, "RPBE": 0.495}, {"member": "an A step (with a square microfacet) of Zr(0001)", "note": "Its own record lists a doubt.", "PBEsol": 0.434, "r²SCAN+rVV10": 0.563, "RPBE": 0.705}], "agreement": {"margin": 0.02, "all methods": {"on_each_member's_sign": {"agree": 2, "disagree": 0}, "on_each_pair's_order": {"agree": 1, "disagree": 0}}, "r²SCAN+rVV10 against PBEsol": {"on_each_member's_sign": {"agree": 2, "disagree": 0}, "on_each_pair's_order": {"agree": 1, "disagree": 0}, "mean_difference": 0.0525, "mean_absolute_difference_as_percent_of_the_mean_size": 18.2, "mean_absolute_difference_in_changes_between_members_as_percent_of_their_mean_size": 546.4}, "RPBE against PBEsol": {"on_each_member's_sign": {"agree": 2, "disagree": 0}, "on_each_pair's_order": {"agree": 1, "disagree": 0}, "mean_difference": 0.18, "mean_absolute_difference_as_percent_of_the_mean_size": 42.9, "mean_absolute_difference_in_changes_between_members_as_percent_of_their_mean_size": 650.0}}}, {"quantity": "energy at the step's foot, from the terrace, in eV", "methods_and_checks": ["Plane-wave PAW in the DFT code. Sites and paths were searched on a learned potential that was corrected to each member's first method, and were converged in every semilocal one, while any hybrid's values are single points. The steps lie only four to six rows apart, and wider terraces weren't tried. That, the slab's thinness and its k-mesh can each move a small value by a large part of itself. It is negative where the step's foot binds the adatom more strongly than the terrace does. It wasn't checked against measurements."], "members": [{"member": "a B step (with a triangular microfacet) of Zr(0001)", "note": "Its own record lists a doubt.", "PBEsol": -0.324, "r²SCAN+rVV10": -0.363, "RPBE": -0.205}, {"member": "an A step (with a square microfacet) of Zr(0001)", "note": "Its own record lists a doubt.", "PBEsol": -0.408, "r²SCAN+rVV10": -0.466, "RPBE": -0.288}], "agreement": {"margin": 0.02, "all methods": {"on_each_member's_sign": {"agree": 2, "disagree": 0}, "on_each_pair's_order": {"agree": 1, "disagree": 0}}, "r²SCAN+rVV10 against PBEsol": {"on_each_member's_sign": {"agree": 2, "disagree": 0}, "on_each_pair's_order": {"agree": 1, "disagree": 0}, "mean_difference": -0.0485, "mean_absolute_difference_as_percent_of_the_mean_size": 13.3, "mean_absolute_difference_in_changes_between_members_as_percent_of_their_mean_size": 22.6}, "RPBE against PBEsol": {"on_each_member's_sign": {"agree": 2, "disagree": 0}, "on_each_pair's_order": {"agree": 1, "disagree": 0}, "mean_difference": 0.12, "mean_absolute_difference_as_percent_of_the_mean_size": 32.7, "mean_absolute_difference_in_changes_between_members_as_percent_of_their_mean_size": 1.2}}}, {"quantity": "adsorption energy at the step's foot, in eV", "methods_and_checks": ["Plane-wave PAW in the DFT code. Sites and paths were searched on a learned potential that was corrected to each member's first method, and were converged in every semilocal one, while any hybrid's values are single points. The steps lie only four to six rows apart, and wider terraces weren't tried. That, the slab's thinness and its k-mesh can each move a small value by a large part of itself. An adsorption energy is from the clean slab and the free atom, and is negative where the atom binds. Against 26 measured adsorption energies of metal atoms, nearly all on metals, r²SCAN+rVV10's median error is 26% (0.53 eV; always guessing the measured median gives 15%), and it binds too strongly in 21. That misses our mark of 10%."], "members": [{"member": "a B step (with a triangular microfacet) of Zr(0001)", "note": "Its own record lists a doubt.", "PBEsol": -3.549, "r²SCAN+rVV10": -3.528, "RPBE": -2.692}, {"member": "an A step (with a square microfacet) of Zr(0001)", "note": "Its own record lists a doubt.", "PBEsol": -3.682, "r²SCAN+rVV10": -3.673, "RPBE": -2.81}], "agreement": {"margin": 0.02, "all methods": {"on_each_member's_sign": {"agree": 2, "disagree": 0}, "on_each_pair's_order": {"agree": 1, "disagree": 0}}, "r²SCAN+rVV10 against PBEsol": {"on_each_member's_sign": {"agree": 2, "disagree": 0}, "on_each_pair's_order": {"agree": 1, "disagree": 0}, "mean_difference": 0.015, "mean_absolute_difference_as_percent_of_the_mean_size": 0.4, "mean_absolute_difference_in_changes_between_members_as_percent_of_their_mean_size": 9.0}, "RPBE against PBEsol": {"on_each_member's_sign": {"agree": 2, "disagree": 0}, "on_each_pair's_order": {"agree": 1, "disagree": 0}, "mean_difference": 0.864, "mean_absolute_difference_as_percent_of_the_mean_size": 23.9, "mean_absolute_difference_in_changes_between_members_as_percent_of_their_mean_size": 11.3}}}]}